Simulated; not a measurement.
{"formula": "CdTeO3", "space_group": "Pnma", "property": "relaxed structure and ground state", "method": {"name": "revPBE", "program": "dft", "in_general": "The crystal is relaxed with density functional theory in a plane-wave PAW code, using revPBE, a GGA functional, with spin. DFT starts from a learned potential's guess (PET-MAD or PET-OMat) where that lies near the starting structure, and from the starting structure too where the guess goes far. A few collinear magnetic orders are tried wherever a moment survives, and the relaxation keeps the starting symmetry unless such an order lowers it. All this is at 0 K, for perfectly ordered crystals, without zero-point energy, spin–orbit coupling, a Hubbard U or long-range dispersion forces."}, "values": {"volume_Å3_per_atom": 16.8, "density_g_per_cm3": 5.69, "formation_energy_eV_per_atom": -0.964, "band_gap_eV": 2.67, "least_direct_gap_eV": 2.74, "magnetic_order": "none"}, "structure": {"cell": {"a": 7.925, "b": 14.731, "c": 11.513}, "sites": [["Cd", "8d", 0.0205, -0.002, 0.239], ["Cd", "8d", 0.1919, 0.1309, 0.9889], ["Te", "4c", 0.173, 0.25, 0.2317], ["Te", "4c", 0.4632, 0.25, 0.7329], ["Te", "8d", 0.1962, 0.0803, 0.5043], ["O", "4c", 0.1667, 0.25, 0.8655], ["O", "4c", 0.3235, 0.25, 0.1034], ["O", "8d", -0.0295, 0.6489, 0.326], ["O", "8d", 0.0443, 0.1502, 0.1738], ["O", "8d", 0.09, 0.5921, 0.0795], ["O", "8d", 0.1339, 0.5259, 0.5897], ["O", "8d", 0.2391, 0.5029, 0.8727]], "relaxed_in": "revPBE", "starting_structure": "a measured one from the Crystallography Open Database", "before_relaxation": {"space_group": "Pnma", "cell": {"a": 7.458, "b": 14.522, "c": 11.046}, "sites": [["Cd", "8d", 0.0352, 0.0007, 0.2329], ["Cd", "8d", 0.2169, 0.133, 0.98], ["Te", "4c", 0.1909, 0.25, 0.2336], ["Te", "4c", 0.4254, 0.25, 0.7301], ["Te", "8d", 0.194, 0.085, 0.5002], ["O", "4c", 0.16, 0.25, 0.8448], ["O", "4c", 0.3478, 0.25, 0.0982], ["O", "8d", 0.0145, 0.6492, 0.3335], ["O", "8d", 0.0596, 0.1525, 0.1743], ["O", "8d", 0.0875, 0.5951, 0.074], ["O", "8d", 0.1376, 0.5192, 0.5932], ["O", "8d", 0.2314, 0.508, 0.8686]]}}, "measured": ["Measured at 293 K: a = 7.458 Å, b = 14.522 Å and c = 11.046 Å (Poupon et al., Dalton Transactions, 2017; COD 7041643). The relaxed volume is 12.3% larger. In the measured cell, the relaxed fractional coordinates put the farthest atom 0.34 Å from its measured place."], "notes_on_the_results": {"notes": ["Relaxed CdTeO₃: space group Pnma, 80 atoms in the primitive cell, 16.80 Å³ per atom, 5.69 g/cm³", "Neighbours: Cd1 and Cd2 have 6 O at 2.27 to 2.45 Å. Te1, Te2 and Te3 have 3 O at 1.90 to 1.97 Å [TeO₃ trigonal pyramid]. O1, O2, O4, O5 and O6 have 1 Te at 1.90 to 1.97 Å and 2 Cd at 2.27 to 2.44 Å. O3 has 1 Te at 1.91 Å and 1 Cd at 2.42 Å (Te–O–Cd 115°). O7 has 1 Te at 1.97 Å and 3 Cd (1 at 2.41, 1 at 2.43 and 1 at 2.45 Å). The shortest Cd–Cd distance is 3.51 Å.", "Formation energy: −0.964 eV per atom, from hcp Cd (space group P6_3/mmc), trigonal Te (space group P3_121) and O₂ molecules.", "Magnetism: no moments survive from a start with parallel spins.", "Band gap (revPBE): 2.67 eV, indirect, from Γ to a point near k = (0.28, 0, 0). At their nearest, the two edges' k-points lie 0.22 Å⁻¹ apart. The least direct gap is 2.74 eV, at a point near k = (0.19, 0, 0). Here k is in the reciprocal axes of the conventional cell."]}, "run_times": {"this_calculation": ["The learned potential PET-MAD, first guess at the structure, which DFT may not use (80 atoms): 26 s on 4 vCPUs (AMD EPYC).", "revPBE single point, 2 runs (80 atoms): 36 s (36 k-points) and 52 s (12 k-points, spin-polarised) on 16 vCPUs.", "revPBE relaxation, 2 runs (80 atoms, 12 k-points): 26 s (2 steps) and 47 s (11 steps) on 16 vCPUs.", "revPBE single point with band energies, 4 runs (80 atoms, 12 k-points): from 22 s (bands at 8 k-points) to 69 s (bands at 53 k-points) on 16 vCPUs, summing to 3.1 min.", "Together these used 95 vCPU-minutes."]}}